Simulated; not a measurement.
{"material": "amorphous Hf₀.₆Sc₀.₄O₁.₈ on Ge", "family": "amorphous insulators on silicon, germanium and other cubic channels", "design": {"channel": "Ge", "host": "Hf", "guest": "Sc", "share": 0.4, "nitrogen": 0}, "what": "one periodic stack of amorphous Hf₀.₆Sc₀.₄O₁.₈ and Ge(001), with two interfaces", "formula": "Hf27Sc18Ge88O97", "method": "A stack is periodic, with two abrupt interfaces on Ge(001), and has no native oxide, interlayer, hydrogen or fixed charge. The insulator has just enough extra anions to take the electrons of the faces' cut bonds. The insulator was melted and quenched between the faces by the learned potential PET-MAD, with every mass set to 25 u, under restraints that keep the channel whole, its back bonds free of anions, the anions apart and the film unpolarised. Then r²SCAN relaxed it for up to about eight steps at one k-point, with the channel's inner planes held, and lined up the two sides by the potentials at their atoms. The insulator's edges are medians over 6 cells of the glass alone, which PET-MAD quenched and r²SCAN relaxed. They are from PBE0 with 1/ε∞ of exact exchange, in one snapshot of PET-MAD's zero-point and 300 K vibrations. The channel's edges are HSE06's at r²SCAN's lattice, with the valence edge raised as spin–orbit coupling raises r²SCAN's. The code is our DFT code, but for the channel's lattice and spin–orbit shift and the glass's ε∞, which are VASP's.", "check_against_measurements": {"summary": "This method failed its check, against internal photoemission from one group on 12 channels and photoemission from seven groups on silicon. Between channels, a change in the insulator's conduction edge over the channel's valence edge was 0.68 eV off (root mean square), where 0.5 was allowed and predicting no change gives 0.70. A change of insulator was 0.69 eV off for electrons, against 0.64, and 0.87 for holes, against 0.92. Without silica, both were about twice as far off as predicting no change. Against internal photoemission, the conduction edges of insulators other than silica lay 0.5 eV too low on silicon, on average, and 0.5 eV too high on germanium. Barriers for holes were 0.7 eV too high on average, and Al₂O₃'s and HfO₂'s on silicon 0.9 to 2.3 eV too high. Nine of the alloy channels weren't compared, SiGe among them. The channel's gap, which the barrier for electrons subtracts, is unchecked, as are the density, the permittivity and the bonds.", "properties": {}}, "caveats": ["The potential feels no long-range field, and it sets where the ions near the interface end up, and so the interface's dipole. Melting eight pairs again in r²SCAN moved their mean barriers by up to 0.7 eV, and the standard errors leave that out.", "A stack has a gap if r²SCAN gives it over 0.3 eV at its one k-point. The others are averaged in, and the mean is unsound if they are the majority.", "By our own rule, a cell is partly crystallised if its cations' strongest Bragg peak is over half a perfect crystal's. Glassy ones have 0.15 to 0.4 of it, and some lie between.", "The hybrid's gaps of these glasses can miss those of real films by about 2 eV either way. Silica's is 9.9 eV against a measured 8.9 (Afanas'ev and Stesmans, 2000)."], "against_photoemission": "This very pair wasn't compared. In the check's HfO₂ on Ge, the insulator's conduction edge over the channel's valence edge is 0.52 eV above one group's measured value, and the barrier for holes is within 0.1 eV of what follows from that group's gap of the insulator. This design may miss by another amount.", "this_stack": {"electron_barrier_ev": 2.662, "hole_barrier_ev": 2.794, "r2scan_gap_at_one_k_point_ev": 0.152}, "mean_of_all_stacks": {"electron_barrier_ev": 2.733, "hole_barrier_ev": 2.723, "percent_with_a_gap": 90.0}, "partly_crystallised": false, "strongest_bragg_peak_of_the_cations": 0.458, "mean_atom_of_the_channel_faces": {"bonds_to_insulator_anions": 2.062, "bonds_to_insulator_cations": 0.0, "bonds_along_the_face": 0.0, "share_with_under_four_bonds": 0.062}, "largest_force_left_ev_angstrom": 0.351, "quench_ps": 13.8, "structure_from_learned_potential": {"lattice_angstrom": [[11.361, 0.0, 0.0], [0.0, 11.361, 0.0], [0.0, 0.0, 30.182]], "sites_fractional": [["Ge", 0.0182, 0.0026, 0.4863], ["Ge", 0.2185, 0.2304, 0.475], ["Ge", 0.033, 0.5124, 0.4667], ["Ge", 0.2438, 0.7213, 0.4727], ["Ge", 0.5215, 0.0152, 0.47], ["Ge", 0.7287, 0.2289, 0.4732], ["Ge", 0.5075, 0.5144, 0.4872], ["Ge", 0.7228, 0.7245, 0.4707], ["Ge", 0.1293, 0.3673, 0.4197], ["Ge", 0.3675, 0.1225, 0.4281], ["Ge", 0.1247, 0.8689, 0.4306], ["Ge", 0.3829, 0.6129, 0.4248], ["Ge", 0.6118, 0.3749, 0.4295], ["Ge", 0.8754, 0.1109, 0.4305], ["Ge", 0.6274, 0.8725, 0.4229], ["Ge", 0.8717, 0.6181, 0.4264], ["Ge", 0.9929, 0.2426, 0.3786], ["Ge", 0.2464, 0.9948, 0.3798], ["Ge", 0.9964, 0.7505, 0.3798], ["Ge", 0.2534, 0.4993, 0.3758], ["Ge", 0.4938, 0.2493, 0.3795], ["Ge", 0.7526, 0.9986, 0.3777], ["Ge", 0.4966, 0.7485, 0.3775], ["Ge", 0.7453, 0.4922, 0.3793], ["Ge", 0.125, 0.125, 0.3294], ["Ge", 0.375, 0.375, 0.3294], ["Ge", 0.125, 0.625, 0.3294], ["Ge", 0.375, 0.875, 0.3294], ["Ge", 0.625, 0.125, 0.3294], ["Ge", 0.875, 0.375, 0.3294], ["Ge", 0.625, 0.625, 0.3294], ["Ge", 0.875, 0.875, 0.3294], ["Ge", 0.0, 0.0, 0.2823], ["Ge", 0.25, 0.25, 0.2823], ["Ge", 0.0, 0.5, 0.2823], ["Ge", 0.25, 0.75, 0.2823], ["Ge", 0.5, 0.0, 0.2823], ["Ge", 0.75, 0.25, 0.2823], ["Ge", 0.5, 0.5, 0.2823], ["Ge", 0.75, 0.75, 0.2823], ["Ge", 0.125, 0.375, 0.2353], ["Ge", 0.375, 0.125, 0.2353], ["Ge", 0.125, 0.875, 0.2353], ["Ge", 0.375, 0.625, 0.2353], ["Ge", 0.625, 0.375, 0.2353], ["Ge", 0.875, 0.125, 0.2353], ["Ge", 0.625, 0.875, 0.2353], ["Ge", 0.875, 0.625, 0.2353], ["Ge", 0.0, 0.25, 0.1882], ["Ge", 0.25, 0.0, 0.1882], ["Ge", 0.0, 0.75, 0.1882], ["Ge", 0.25, 0.5, 0.1882], ["Ge", 0.5, 0.25, 0.1882], ["Ge", 0.75, 0.0, 0.1882], ["Ge", 0.5, 0.75, 0.1882], ["Ge", 0.75, 0.5, 0.1882], ["Ge", 0.125, 0.125, 0.1412], ["Ge", 0.375, 0.375, 0.1412], ["Ge", 0.125, 0.625, 0.1412], ["Ge", 0.375, 0.875, 0.1412], ["Ge", 0.625, 0.125, 0.1412], ["Ge", 0.875, 0.375, 0.1412], ["Ge", 0.625, 0.625, 0.1412], ["Ge", 0.875, 0.875, 0.1412], ["Ge", 0.9974, 0.0013, 0.0895], ["Ge", 0.2522, 0.2459, 0.0929], ["Ge", 0.0051, 0.4968, 0.0939], ["Ge", 0.2563, 0.7442, 0.0945], ["Ge", 0.504, 0.997, 0.0933], ["Ge", 0.7604, 0.2412, 0.0922], ["Ge", 0.5105, 0.4906, 0.096], ["Ge", 0.7582, 0.7471, 0.0898], ["Ge", 0.1199, 0.3632, 0.0466], ["Ge", 0.3759, 0.1181, 0.046], ["Ge", 0.1318, 0.8693, 0.0478], ["Ge", 0.3881, 0.6144, 0.0516], ["Ge", 0.6241, 0.3592, 0.0484], ["Ge", 0.8828, 0.1303, 0.0353], ["Ge", 0.6218, 0.8685, 0.044], ["Ge", 0.891, 0.6175, 0.0417], ["Ge", 0.9649, 0.3157, 0.9908], ["Ge", 0.2834, 0.9609, 0.0009], ["Ge", 0.0525, 0.7197, 0.9961], ["Ge", 0.2524, 0.4969, 0.0074], ["Ge", 0.4968, 0.2329, 0.9925], ["Ge", 0.716, 0.0158, 0.9946], ["Ge", 0.4971, 0.7348, 0.9977], ["Ge", 0.734, 0.5066, 0.0023], ["Sc", 0.8039, 0.904, 0.891], ["O", 0.578, 0.4872, 0.8866], ["O", 0.4814, 0.6801, 0.9414], ["O", 0.7376, 0.1415, 0.6806], ["O", 0.712, 0.8971, 0.6825], ["Sc", 0.3552, 0.7989, 0.5789], ["O", 0.936, 0.3432, 0.8687], ["O", 0.7991, 0.8371, 0.8209], ["Hf", 0.2595, 0.8129, 0.8166], ["O", 0.7613, 0.4837, 0.9449], ["Hf", 0.7426, 0.6553, 0.8097], ["O", 0.1115, 0.1065, 0.8856], ["Hf", 0.4418, 0.3694, 0.906], ["O", 0.791, 0.7762, 0.5188], ["O", 0.1355, 0.7023, 0.787], ["O", 0.4254, 0.1814, 0.9364], ["O", 0.5252, 0.3669, 0.9648], ["O", 0.3743, 0.8425, 0.9844], ["O", 0.2868, 0.7914, 0.5208], ["O", 0.0276, 0.4307, 0.5168], ["Hf", 0.8257, 0.843, 0.5773], ["Sc", 0.593, 0.4953, 0.6881], ["Hf", 0.8634, 0.7913, 0.6871], ["Hf", 0.9132, 0.2766, 0.8043], ["O", 0.7614, 0.7433, 0.6251], ["O", 0.6282, 0.3473, 0.7262], ["O", 0.2273, 0.0093, 0.9493], ["O", 0.7137, 0.9703, 0.5867], ["O", 0.0955, 0.4395, 0.6864], ["O", 0.925, 0.9167, 0.6273], ["O", 0.8063, 0.7407, 0.9165], ["O", 0.6144, 0.1337, 0.978], ["O", 0.2451, 0.6242, 0.7002], ["O", 0.0052, 0.8222, 0.8582], ["O", 0.0619, 0.0737, 0.6656], ["Sc", 0.1893, 0.4849, 0.5533], ["O", 0.6924, 0.9635, 0.9394], ["O", 0.8288, 0.7128, 0.7453], ["Hf", 0.2899, 0.3033, 0.8053], ["O", 0.8002, 0.2947, 0.5193], ["Sc", 0.5885, 0.3547, 0.7914], ["O", 0.2489, 0.2851, 0.6576], ["O", 0.1192, 0.9233, 0.7854], ["O", 0.3793, 0.8901, 0.7793], ["O", 0.7935, 0.4636, 0.682], ["O", 0.4845, 0.8979, 0.6921], ["Hf", 0.6602, 0.6286, 0.9164], ["O", 0.9208, 0.1059, 0.8317], ["O", 0.8676, 0.4092, 0.5925], ["O", 0.0743, 0.5451, 0.8977], ["O", 0.327, 0.6425, 0.6165], ["Sc", 0.5891, 0.7924, 0.6434], ["O", 0.6049, 0.7009, 0.8535], ["O", 0.1947, 0.4607, 0.8214], ["O", 0.9529, 0.1376, 0.5839], ["O", 0.9286, 0.9972, 0.9213], ["O", 0.9903, 0.9386, 0.5402], ["Sc", 0.1066, 0.0845, 0.8178], ["O", 0.522, 0.7173, 0.5866], ["O", 0.6861, 0.1941, 0.5922], ["O", 0.4805, 0.963, 0.5222], ["O", 0.1194, 0.5476, 0.6114], ["Hf", 0.1119, 0.3831, 0.8777], ["O", 0.7034, 0.0279, 0.8565], ["O", 0.3312, 0.4242, 0.5962], ["O", 0.2815, 0.2883, 0.8804], ["O", 0.5343, 0.6695, 0.6879], ["O", 0.3055, 0.4585, 0.9549], ["Sc", 0.7396, 0.3785, 0.8842], ["Hf", 0.9507, 0.4793, 0.649], ["Hf", 0.9487, 0.6608, 0.8832], ["O", 0.3835, 0.5519, 0.5244], ["O", 0.2712, 0.3053, 0.5219], ["Hf", 0.1183, 0.9815, 0.7199], ["O", 0.4468, 0.2189, 0.7721], ["O", 0.1814, 0.6294, 0.9845], ["O", 0.1163, 0.3243, 0.5836], ["Hf", 0.4697, 0.5486, 0.5852], ["Sc", 0.0875, 0.9265, 0.9083], ["O", 0.8966, 0.94, 0.752], ["Sc", 0.4448, 0.0472, 0.8011], ["Sc", 0.8133, 0.0999, 0.6228], ["O", 0.3646, 0.6521, 0.7786], ["O", 0.5682, 0.2704, 0.8702], ["O", 0.6123, 0.5486, 0.7875], ["O", 0.462, 0.0448, 0.8678], ["O", 0.9268, 0.639, 0.8163], ["O", 0.2584, 0.8655, 0.6916], ["O", 0.0447, 0.2829, 0.9406], ["O", 0.6508, 0.6394, 0.9888], ["Hf", 0.7841, 0.0182, 0.7949], ["Hf", 0.2991, 0.0985, 0.8928], ["O", 0.5752, 0.4466, 0.5372], ["O", 0.5962, 0.4652, 0.6224], ["Sc", 0.1394, 0.7256, 0.656], ["Hf", 0.6111, 0.1175, 0.9025], ["Hf", 0.5574, 0.0658, 0.569], ["O", 0.613, 0.0159, 0.7693], ["O", 0.2422, 0.0764, 0.6071], ["Hf", 0.6128, 0.0284, 0.7043], ["O", 0.2379, 0.3335, 0.7431], ["O", 0.0448, 0.7684, 0.9405], ["Hf", 0.2584, 0.4804, 0.6566], ["Hf", 0.9718, 0.7958, 0.7863], ["O", 0.7875, 0.5645, 0.868], ["O", 0.1444, 0.6053, 0.4944], ["O", 0.1004, 0.1393, 0.5014], ["Sc", 0.9394, 0.1666, 0.902], ["O", 0.9597, 0.6554, 0.6586], ["O", 0.4302, 0.4181, 0.8124], ["O", 0.3428, 0.7195, 0.8629], ["O", 0.4174, 0.434, 0.6875], ["Hf", 0.0927, 0.2553, 0.7008], ["O", 0.7541, 0.3561, 0.8175], ["O", 0.232, 0.9311, 0.8657], ["O", 0.4792, 0.1249, 0.6771], ["O", 0.7932, 0.1799, 0.7653], ["O", 0.9373, 0.2792, 0.6645], ["O", 0.4624, 0.9414, 0.6085], ["Sc", 0.3915, 0.7533, 0.7204], ["Hf", 0.961, 0.2981, 0.5556], ["O", 0.1755, 0.8501, 0.609], ["Sc", 0.3857, 0.2618, 0.7078], ["O", 0.3624, 0.5162, 0.8823], ["Hf", 0.0758, 0.0007, 0.6027], ["Hf", 0.8006, 0.2955, 0.7101], ["O", 0.4459, 0.1913, 0.579], ["Hf", 0.4636, 0.5926, 0.8332], ["O", 0.037, 0.8208, 0.705], ["O", 0.0666, 0.1351, 0.7511], ["Sc", 0.6903, 0.3649, 0.5772], ["Sc", 0.3098, 0.637, 0.9222], ["Hf", 0.3518, 0.0009, 0.6611], ["O", 0.0997, 0.2688, 0.8209], ["O", 0.9508, 0.3426, 0.7453], ["O", 0.6248, 0.1214, 0.499], ["O", 0.2843, 0.1227, 0.8205], ["O", 0.2666, 0.0923, 0.7094], ["O", 0.6003, 0.6428, 0.4885], ["Hf", 0.2834, 0.2463, 0.5892], ["O", 0.7671, 0.2133, 0.9115], ["Sc", 0.2105, 0.5571, 0.7661]]}, "structure_after_r2scan": {"lattice_angstrom": [[11.361, 0.0, 0.0], [0.0, 11.361, 0.0], [0.0, 0.0, 30.182]], "sites_fractional": [["Ge", 0.0347, 0.0183, 0.4786], ["Ge", 0.2239, 0.2504, 0.4735], ["Ge", 0.0249, 0.5143, 0.467], ["Ge", 0.2393, 0.7208, 0.4748], ["Ge", 0.52, 0.0234, 0.4674], ["Ge", 0.728, 0.235, 0.4711], ["Ge", 0.5151, 0.5146, 0.4882], ["Ge", 0.7263, 0.7312, 0.4694], ["Ge", 0.1278, 0.3779, 0.4192], ["Ge", 0.3677, 0.1315, 0.4272], ["Ge", 0.1302, 0.8715, 0.427], ["Ge", 0.3779, 0.6209, 0.4232], ["Ge", 0.6138, 0.3802, 0.4265], ["Ge", 0.8781, 0.119, 0.4279], ["Ge", 0.6272, 0.8784, 0.4228], ["Ge", 0.8737, 0.6254, 0.4257], ["Ge", 0.9966, 0.2476, 0.3777], ["Ge", 0.2508, 0.9989, 0.3785], ["Ge", 0.9997, 0.7522, 0.3785], ["Ge", 0.2545, 0.5021, 0.3751], ["Ge", 0.4953, 0.2521, 0.3782], ["Ge", 0.7543, 0.0012, 0.3771], ["Ge", 0.4989, 0.751, 0.3773], ["Ge", 0.7485, 0.4978, 0.3786], ["Ge", 0.125, 0.125, 0.3294], ["Ge", 0.375, 0.375, 0.3294], ["Ge", 0.125, 0.625, 0.3294], ["Ge", 0.375, 0.875, 0.3294], ["Ge", 0.625, 0.125, 0.3294], ["Ge", 0.875, 0.375, 0.3294], ["Ge", 0.625, 0.625, 0.3294], ["Ge", 0.875, 0.875, 0.3294], ["Ge", 0.0, 0.0, 0.2823], ["Ge", 0.25, 0.25, 0.2823], ["Ge", 0.0, 0.5, 0.2823], ["Ge", 0.25, 0.75, 0.2823], ["Ge", 0.5, 0.0, 0.2823], ["Ge", 0.75, 0.25, 0.2823], ["Ge", 0.5, 0.5, 0.2823], ["Ge", 0.75, 0.75, 0.2823], ["Ge", 0.125, 0.375, 0.2353], ["Ge", 0.375, 0.125, 0.2353], ["Ge", 0.125, 0.875, 0.2353], ["Ge", 0.375, 0.625, 0.2353], ["Ge", 0.625, 0.375, 0.2353], ["Ge", 0.875, 0.125, 0.2353], ["Ge", 0.625, 0.875, 0.2353], ["Ge", 0.875, 0.625, 0.2353], ["Ge", 0.0, 0.25, 0.1882], ["Ge", 0.25, 0.0, 0.1882], ["Ge", 0.0, 0.75, 0.1882], ["Ge", 0.25, 0.5, 0.1882], ["Ge", 0.5, 0.25, 0.1882], ["Ge", 0.75, 0.0, 0.1882], ["Ge", 0.5, 0.75, 0.1882], ["Ge", 0.75, 0.5, 0.1882], ["Ge", 0.125, 0.125, 0.1412], ["Ge", 0.375, 0.375, 0.1412], ["Ge", 0.125, 0.625, 0.1412], ["Ge", 0.375, 0.875, 0.1412], ["Ge", 0.625, 0.125, 0.1412], ["Ge", 0.875, 0.375, 0.1412], ["Ge", 0.625, 0.625, 0.1412], ["Ge", 0.875, 0.875, 0.1412], ["Ge", 0.9944, 0.0032, 0.09], ["Ge", 0.249, 0.248, 0.0934], ["Ge", 0.0021, 0.4985, 0.0942], ["Ge", 0.2528, 0.7472, 0.0949], ["Ge", 0.4996, 0.0003, 0.0931], ["Ge", 0.7628, 0.2404, 0.0937], ["Ge", 0.5052, 0.4967, 0.0969], ["Ge", 0.754, 0.7517, 0.0903], ["Ge", 0.1112, 0.3605, 0.0472], ["Ge", 0.3749, 0.1273, 0.0451], ["Ge", 0.1299, 0.8749, 0.048], ["Ge", 0.3804, 0.6164, 0.051], ["Ge", 0.6389, 0.3763, 0.0541], ["Ge", 0.8807, 0.1346, 0.0345], ["Ge", 0.6159, 0.8709, 0.0437], ["Ge", 0.8874, 0.6236, 0.0429], ["Ge", 0.9514, 0.3255, 0.9918], ["Ge", 0.2776, 0.9698, 0.0009], ["Ge", 0.0467, 0.726, 0.9978], ["Ge", 0.2409, 0.4986, 0.009], ["Ge", 0.5177, 0.2569, 0.0074], ["Ge", 0.7046, 0.0233, 0.9951], ["Ge", 0.4849, 0.7409, 0.9986], ["Ge", 0.7338, 0.5161, 0.0029], ["Sc", 0.7783, 0.911, 0.892], ["O", 0.5613, 0.4889, 0.8896], ["O", 0.4676, 0.6836, 0.9425], ["O", 0.7179, 0.1491, 0.6771], ["O", 0.6893, 0.9097, 0.6847], ["Sc", 0.3232, 0.8026, 0.5838], ["O", 0.9172, 0.343, 0.8687], ["O", 0.7826, 0.8472, 0.822], ["Hf", 0.2366, 0.8176, 0.8187], ["O", 0.7524, 0.4885, 0.9457], ["Hf", 0.7211, 0.659, 0.8125], ["O", 0.0914, 0.1139, 0.887], ["Hf", 0.4243, 0.3701, 0.9107], ["O", 0.7799, 0.7714, 0.5214], ["O", 0.1161, 0.7066, 0.7889], ["O", 0.4118, 0.183, 0.9312], ["O", 0.5124, 0.3691, 0.9678], ["O", 0.3687, 0.8517, 0.9847], ["O", 0.2777, 0.7932, 0.5223], ["O", 0.0069, 0.4341, 0.5168], ["Hf", 0.7444, 0.8043, 0.5841], ["Sc", 0.5835, 0.5062, 0.6896], ["Hf", 0.8313, 0.7886, 0.694], ["Hf", 0.897, 0.2778, 0.804], ["O", 0.722, 0.7205, 0.6418], ["O", 0.6078, 0.3517, 0.7252], ["O", 0.2143, 0.0117, 0.9495], ["O", 0.655, 0.9496, 0.5964], ["O", 0.087, 0.4614, 0.6921], ["O", 0.8789, 0.8938, 0.6053], ["O", 0.7868, 0.7465, 0.9165], ["O", 0.6044, 0.1438, 0.9813], ["O", 0.2309, 0.6433, 0.7005], ["O", 0.9928, 0.8229, 0.8596], ["O", 0.9876, 0.0221, 0.6609], ["Sc", 0.1665, 0.4835, 0.5541], ["O", 0.6691, 0.9716, 0.9405], ["O", 0.7904, 0.7116, 0.7484], ["Hf", 0.2762, 0.3108, 0.8087], ["O", 0.7854, 0.2962, 0.52], ["Sc", 0.5726, 0.3598, 0.793], ["O", 0.2385, 0.3069, 0.6591], ["O", 0.0941, 0.9306, 0.7861], ["O", 0.3561, 0.8954, 0.7803], ["O", 0.778, 0.4647, 0.6819], ["O", 0.4537, 0.9121, 0.6925], ["Hf", 0.6429, 0.6301, 0.9182], ["O", 0.9003, 0.1075, 0.8327], ["O", 0.849, 0.4048, 0.5955], ["O", 0.0537, 0.5467, 0.8987], ["O", 0.3263, 0.6479, 0.6172], ["Sc", 0.5569, 0.797, 0.653], ["O", 0.5844, 0.7055, 0.8554], ["O", 0.1767, 0.4669, 0.8225], ["O", 0.9232, 0.1335, 0.5824], ["O", 0.9081, 0.9997, 0.9213], ["O", 0.0313, 0.958, 0.5308], ["Sc", 0.0898, 0.0891, 0.8201], ["O", 0.529, 0.7255, 0.589], ["O", 0.6622, 0.1779, 0.59], ["O", 0.4751, 0.9754, 0.5195], ["O", 0.1028, 0.5478, 0.6125], ["Hf", 0.0907, 0.3847, 0.879], ["O", 0.679, 0.0357, 0.8564], ["O", 0.315, 0.4369, 0.5947], ["O", 0.2626, 0.2949, 0.8812], ["O", 0.5064, 0.6779, 0.6957], ["O", 0.292, 0.4589, 0.9564], ["Sc", 0.7218, 0.3809, 0.8847], ["Hf", 0.941, 0.4835, 0.6518], ["Hf", 0.9302, 0.6647, 0.8849], ["O", 0.3933, 0.5642, 0.5216], ["O", 0.2572, 0.3216, 0.5233], ["Hf", 0.0598, 0.9915, 0.7205], ["O", 0.4299, 0.2265, 0.773], ["O", 0.1717, 0.6322, 0.9854], ["O", 0.0968, 0.3283, 0.5831], ["Hf", 0.463, 0.5567, 0.5846], ["Sc", 0.0695, 0.9316, 0.9098], ["O", 0.8742, 0.9439, 0.7508], ["Sc", 0.4273, 0.0518, 0.8021], ["Sc", 0.7892, 0.0711, 0.6217], ["O", 0.3429, 0.6579, 0.7809], ["O", 0.5509, 0.2766, 0.8698], ["O", 0.5943, 0.5509, 0.7897], ["O", 0.4431, 0.0432, 0.8671], ["O", 0.9068, 0.6452, 0.8177], ["O", 0.2194, 0.8838, 0.6956], ["O", 0.0265, 0.2913, 0.9408], ["O", 0.6386, 0.6405, 0.9899], ["Hf", 0.7613, 0.025, 0.7963], ["Hf", 0.284, 0.1045, 0.8935], ["O", 0.5774, 0.4505, 0.5379], ["O", 0.5791, 0.465, 0.6231], ["Sc", 0.1089, 0.7394, 0.6646], ["Hf", 0.5845, 0.1255, 0.9045], ["Hf", 0.5209, 0.0618, 0.5739], ["O", 0.5922, 0.0257, 0.768], ["O", 0.1982, 0.0886, 0.6099], ["Hf", 0.5873, 0.0431, 0.7038], ["O", 0.2291, 0.3472, 0.7454], ["O", 0.0285, 0.7718, 0.9423], ["Hf", 0.2482, 0.499, 0.6567], ["Hf", 0.9543, 0.8014, 0.7894], ["O", 0.7695, 0.5669, 0.8693], ["O", 0.1384, 0.605, 0.4944], ["O", 0.1035, 0.1576, 0.4917], ["Sc", 0.9178, 0.1705, 0.903], ["O", 0.9386, 0.6602, 0.6609], ["O", 0.4136, 0.4257, 0.8124], ["O", 0.3192, 0.7238, 0.8651], ["O", 0.4056, 0.454, 0.6881], ["Hf", 0.0852, 0.2766, 0.709], ["O", 0.737, 0.3575, 0.818], ["O", 0.2085, 0.9403, 0.8651], ["O", 0.4415, 0.135, 0.68], ["O", 0.7747, 0.1847, 0.764], ["O", 0.9396, 0.2908, 0.6682], ["O", 0.407, 0.951, 0.6087], ["Sc", 0.3637, 0.7662, 0.7251], ["Hf", 0.9399, 0.2971, 0.5576], ["O", 0.1534, 0.8448, 0.6105], ["Sc", 0.3818, 0.2891, 0.7101], ["O", 0.3472, 0.5184, 0.8838], ["Hf", 0.0462, 0.9872, 0.5976], ["Hf", 0.7868, 0.2984, 0.7093], ["O", 0.4183, 0.1965, 0.5796], ["Hf", 0.4433, 0.5969, 0.8349], ["O", 0.007, 0.8098, 0.7141], ["O", 0.025, 0.1476, 0.7532], ["Sc", 0.673, 0.3552, 0.5808], ["Sc", 0.2948, 0.6382, 0.9238], ["Hf", 0.3079, 0.0156, 0.6644], ["O", 0.0838, 0.2737, 0.8207], ["O", 0.9302, 0.3589, 0.7474], ["O", 0.6234, 0.1293, 0.4911], ["O", 0.2674, 0.1291, 0.8205], ["O", 0.1957, 0.1146, 0.7024], ["O", 0.6043, 0.6419, 0.4817], ["Hf", 0.26, 0.2551, 0.5934], ["O", 0.7467, 0.217, 0.9126], ["Sc", 0.1895, 0.561, 0.7674]]}, "definitions": "The barrier for holes is the channel's valence edge less the insulator's, and that for electrons is the insulator's conduction edge less the channel's. By our own rule, the glass's valence edge passes over one filled level for every 20 anions, which in oxides usually puts it 0.2 to 0.7 eV under the highest, and with nitrogen can put it further. Its conduction edge passes over up to as many empty levels that are spread over fewer than ten atoms.", "run_times": ["r²SCAN and HSE06 on the channel's crystal in our DFT code (8 atoms): 44 s on 16 vCPUs (Intel Xeon).", "melt, quench and vibrations of the glass with PET-MAD, 6 runs (98 atoms): 1,134 to 1,281 s each on 4 vCPUs (Intel Xeon).", "r²SCAN relaxation of the glass in our DFT code, 6 runs (98 atoms): 154 to 332 s each on 16 vCPUs (AMD EPYC, Intel Xeon).", "levels of the glass in our DFT code, once with HSE06 and twice with dielectric-dependent PBE0, 6 runs (98 atoms): 350 to 711 s each on 16 vCPUs (AMD EPYC, Intel Xeon).", "melt and quench of the insulator on the channel with PET-MAD, 10 runs (230 atoms): 973 to 1,618 s each on 16 vCPUs (AMD EPYC).", "r²SCAN relaxation of the stack in our DFT code, 10 runs (230 atoms): 414 to 896 s each on 16 vCPUs (AMD EPYC, Intel Xeon)."]}